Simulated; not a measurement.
{"property": "capture of carriers at a defect's level", "host": "zinc-blende GaAs", "formula": "GaAs", "space_group": "F-43m", "defect": "O on a site of As next to Sn on a site of Ga", "symbol": "O_As–Sn_Ga", "level": "(+2/+1)", "series": ["Capture at the levels of O_As–Sn_Ga in zinc-blende GaAs", "Capture at the (+2/+1) level of O_As in zinc-blende GaAs, alone and with a neighbouring defect", "Capture at the (+2/+1) level of Sn_Ga in zinc-blende GaAs, alone and with a neighbouring defect"], "method": "Every value is calculated by DFT, and not measured, in our plane-wave PAW DFT code. Each is under its method's name: the screened hybrid HSE06; DD-r²SCAN, which is r²SCAN with a share of 1/ε∞ = 0.086 of unscreened exact exchange; the middle-range hybrid HISS; or plain r²SCAN, whose gap is too narrow. The cell has 216 sites, on r²SCAN's lattice, with one mean-value k-point and smooth cutoffs centred on 510 eV (HSE06 and HISS) and 540 eV (DD-r²SCAN and r²SCAN). The defect's runs and the band edges take large frozen cores for As. Each charge's start came from a search of many sites, shapes and spins in r²SCAN and HSE06, on an earlier build. HSE06 relaxed those starts. To find two states that a downhill path joins, one charge's structure is then given the other charge and relaxed. Each method relaxed both states at those spins, and followed each along the line through the minima, with closed shells kept unpolarised. Lower electronic states were searched for at both minima's structures, and not at the other points. The points take a looser SCF tolerance than the default, which moved a test's energy by under 0.2 meV. Where the carrier leaves its orbital on the defect, the difference of the two curves is extended as a straight line. Levels have Kumagai and Oba's correction (Phys. Rev. B 89, 195205), and count from that method's own band edges. The ions beyond the cell are added, as a second vibration that a point charge displaces, to the relaxation energies, Huang–Rhys factors, light, barriers and cross-sections. Cross-sections follow Alkauskas, Yan and Van de Walle (Phys. Rev. B 90, 075202), on each method's anharmonic curves. All take HSE06's electron–phonon coupling with the bands within 26 meV of the edge, uncorrected for the cell's charge, and a point charge's Sommerfeld factor at HSE06's harmonic mean mass. That analysis is by our own code. There is no spin–orbit coupling, dispersion term, vibrational entropy or narrowing of the gap by vibrations.", "lab_check": {"result": "This kind missed most of the marks that were set before it was compared with measurements. Only its levels passed. The figures are HSE06's, mostly for Si, Ge and GaN, and no gate oxide or silicon nitride was checked.", "levels": "Passed in HSE06 and DD-r²SCAN, and missed in the other two. 55 of 57 were found, and missed by 0.13 eV on average (10% of the gap), and by up to 0.67. DD-r²SCAN's missed by 0.13, HISS's by 0.18 and r²SCAN's by 0.28. Differences within a host missed by 0.14 eV, which is 90% of their mean size, though those over 0.2 eV had the right sign in 93% of pairs. The only three in oxides (Ga₂O₃ and ZnO) were all about 0.4 eV too shallow (34 to 71% of their depth). HSE06's gaps of GaN and AlN are 8% too narrow, and the other hybrids' 5 to 16% too wide. Oxides' gaps may be further off.", "relaxation_energies": "Missed. 20 were too large by 0.17 eV on average (53% of the measured mean), as an offset and not a factor, and the other hybrids' were larger still. In GaN about 0.07 eV of that comes from how the measured ones are defined. Changes within a host were good to 28%, and those over 0.1 eV had the right sign in 96% of pairs. Ten phonon energies were 37% too low, largely as they leave out the ions beyond the cell.", "light": "Missed. All 16 energies were too low, by 0.45 eV on average (17%; DD-r²SCAN's missed by 12% and HISS's by 11%) and by up to 1.3 in ZnO, though changes over 0.2 eV within a host all had the right sign. Ten widths in GaN were within 11% on average, but their order was unreliable.", "cross_sections": "Missed badly. 30 of 44 got a value. The 16 that release under three times their relaxation energy were off by a median factor of 10, and by up to 10⁵. The other 14 were off by a median factor of about 6,000, and by up to 10¹⁰ or more, nearly all too low, as were all 7 at attractive centres.", "barriers": "Missed. The cross-sections' own had a value for only 11, which missed by 0.02 eV on average, or as much as their size. Of the 16 classical barriers on the curves, 8 were under 0.1 eV, and the rest were 0.12 to 2.3 eV. So a high barrier or a small cross-section here doesn't show that the real capture is slow."}, "known_error": "A random sample, of 69 levels of 25 defects, was repeated in HSE06 in a cell about twice as large, at one k-point. In gaps over 2 eV the levels moved by 0.3% of the gap on average, the relaxation energies by 1.5% of their mean and the barriers by 5% of theirs. In narrower gaps those were 1.3%, 7% and 27%, the last mostly in a few cases. Cross-sections typically moved under twofold, but at worst by over 10⁵ (in Ge). By the later, fuller set of those repeats, about one in nine distances between the minima, and one in seven Huang–Rhys factors, moved by 10% or more. Searching 26 crossings in all coordinates changed their barriers by about 20% of their mean, and lowered 5 by over 0.1 eV. In a small cell, VASP's HSE06 repeated 172 sums of the two relaxation energies to 0.3% of their mean in the wider gaps, and to 0.5% in the narrower. In one more it ended in another electronic state, and was 55% higher. A barrier that rests on an extended curve is rough. Searching 61 defects again, with three times the random moves, found a lower state at 7 of their 183 stable charges (4%).", "definitions": "Q is the mass-weighted distance along the straight line from the higher charge's minimum (x = 0) to the lower's (x = 1). A charge's relaxation energy is its energy at the other's structure above its own minimum. Its phonon energy is from the cell's curvature along Q about that minimum, and its Huang–Rhys factor counts the phonons in its relaxation. A barrier on the curves is the least classical energy at which the two states meet, with the carrier at its band's edge. Tunnelling or a crossing off the line can make a real activation energy far lower, and a repulsive centre's field adds to it. Marcus's is (released − λ)²/4λ, for the mean relaxation energy λ, where the two are within twofold. A capture is inverted if it releases more than the final charge's relaxation energy. Light's energies are vertical ones, between the level and that band's edge. They're given where they lie in the gap and both charges keep the carrier on the defect, and don't show that it glows. A width is at half height, for a Gaussian. It takes one vibration along the line for all those in the cell, and so is narrower than they would give wherever soft and stiff ones both take part. A cross-section is for direct capture by many phonons alone, into one final structure, and is the coefficient over √(3kT/m), with the density-of-states mass. It leaves out capture through excited or hydrogen-like states, other vibrations, Auger capture and light, so a real one can be far larger. The carrier is taken to be in its band, though many oxides trap holes by themselves. A host's atom between the sites, with an empty site beside it, has sometimes just swung aside by about 1 Å, with its bonds whole. A small v is a vacancy.", "notes_with_values_in_HSE06_unless_they_name_another_method": ["Some of these results are doubtful; see the notes after them."], "band_gap_eV": {"HSE06": 1.35, "DD-r²SCAN": 1.35, "HISS": 1.72, "r²SCAN": 0.96}, "level_above_valence_band_eV": {"HSE06": 0.27, "DD-r²SCAN": 0.22, "HISS": 0.48, "r²SCAN": 0.02}, "distance_between_the_minima_u½Å": {"HSE06": 10.11, "DD-r²SCAN": 10.09, "HISS": 10.72, "r²SCAN": 9.66}, "longest_move_of_an_atom_Å": {"HSE06": 0.86, "DD-r²SCAN": 0.88, "HISS": 0.93, "r²SCAN": 0.85}, "part_of_each_relaxation_energy_from_ions_beyond_the_cell_eV": 0.01, "states": [{"charge": 2, "net_spin_μB": 0, "structure_in_HSE06": "One O lies 0.50 Å from a 4-fold site of As, with 2 Ga at 2.04 Å and 1 Sn at 2.13 Å. One Sn lies on a 4-fold site of Ga, with 1 O at 2.13 Å and 3 As at 2.59 to 2.63 Å. Those two atoms are 2.13 Å apart.", "relaxation_is_a_rough_one_from_an_extended_curve_in": "r²SCAN", "relaxation_energy_eV": {"HSE06": 0.63, "DD-r²SCAN": 0.56, "HISS": 0.81, "r²SCAN": 0.43}, "phonon_energy_meV": {"HSE06": 17, "DD-r²SCAN": 17, "HISS": 19, "r²SCAN": 16}, "Huang_Rhys_factor": {"HSE06": 37.0, "DD-r²SCAN": 33.0, "HISS": 43.0, "r²SCAN": 26.0}}, {"charge": 1, "net_spin_μB": 1, "structure_in_HSE06": "One O lies 0.60 Å from a 4-fold site of As, with 3 Ga at 2.01 to 2.02 Å. One Sn lies on a 4-fold site of Ga, with 3 As at 2.61 Å and 1 O at 2.98 Å. Those two atoms are 2.98 Å apart.", "relaxation_energy_eV": {"HSE06": 0.53, "DD-r²SCAN": 0.55, "HISS": 0.58, "r²SCAN": 0.5}, "phonon_energy_meV": {"HSE06": 24, "DD-r²SCAN": 24, "HISS": 24, "r²SCAN": 23}, "Huang_Rhys_factor": {"HSE06": 22.0, "DD-r²SCAN": 23.0, "HISS": 24.0, "r²SCAN": 22.0}}], "electron_capture": {"reaction": "O_As–Sn_Ga(+2) + e⁻ → O_As–Sn_Ga(+1)", "centre": "attractive", "energy_released_eV": {"HSE06": 1.08, "DD-r²SCAN": 1.13, "HISS": 1.24, "r²SCAN": 0.94}, "barrier_on_the_curves_eV": {"HSE06": 2.35, "DD-r²SCAN": "over 2.5", "HISS": "not found, as the level stops moving", "r²SCAN": 1.34}, "Marcus's_barrier_eV": {"HSE06": 0.11, "DD-r²SCAN": 0.15, "HISS": 0.11, "r²SCAN": 0.12}, "emitted_light_eV": {"HSE06": 0.54, "DD-r²SCAN": 0.58, "HISS": 0.66, "r²SCAN": 0.44}, "its_width_at_0_K_eV": {"HSE06": 0.1, "DD-r²SCAN": 0.1, "HISS": 0.1, "r²SCAN": 0.09}, "doubts_on_the_cross_section": "An attractive centre often captures much faster through its hydrogen-like states.", "direct_multiphonon_cross_section_at_300_K_cm²": {"HSE06": 1.2e-24, "DD-r²SCAN": "under 1e-24", "r²SCAN": 3.7e-21}, "in_HSE06": {"coupling_eV_per_u½Å": 0.024, "coupling_taken_at": "O_As–Sn_Ga(+1)", "Sommerfeld_factor_at_300_K": 5.9, "coefficient_at_300_K_cm³_per_s": 5.5e-17, "cross_section_cm²": {"150 K": "under 1e-24", "450 K": 2.4e-23}}}, "hole_capture": {"reaction": "O_As–Sn_Ga(+1) + h⁺ → O_As–Sn_Ga(+2)", "centre": "repulsive", "energy_released_eV": {"HSE06": 0.27, "DD-r²SCAN": 0.22, "HISS": 0.48, "r²SCAN": 0.02}, "barrier_on_the_curves_eV": {"HSE06": 0.24, "DD-r²SCAN": 0.26, "HISS": 0.23, "r²SCAN": 0.29}, "Marcus's_barrier_eV": {"HSE06": 0.04, "DD-r²SCAN": 0.05, "HISS": 0.02, "r²SCAN": 0.11}, "absorbed_light_that_frees_the_carrier_eV": {"HSE06": 0.81, "DD-r²SCAN": 0.77, "HISS": 1.06, "r²SCAN": 0.52}, "direct_multiphonon_cross_section_at_300_K_cm²": {"HSE06": 1.9e-19, "DD-r²SCAN": 7.7e-20, "HISS": 4.2e-19, "r²SCAN": 1.2e-20}, "its_range_among_the_hybrids_in_decades": 0.7, "in_HSE06": {"coupling_eV_per_u½Å": 0.0045, "coupling_taken_at": "O_As–Sn_Ga(+2)", "Sommerfeld_factor_at_300_K": 0.13, "coefficient_at_300_K_cm³_per_s": 2.9e-12, "cross_section_cm²": {"150 K": 1.9e-23, "450 K": 3.9e-18}, "its_activation_energy_near_300_K_eV": 0.24}}, "agreement_between_methods": {"the_level_lies": {"in the gap's lower half": "HSE06, DD-r²SCAN, HISS and r²SCAN"}, "the_lower_barrier_on_the_curves_is": {"the hole's": "HSE06, DD-r²SCAN and r²SCAN"}, "the_electron's_capture_is": {"inverted": "HSE06, DD-r²SCAN, HISS and r²SCAN"}, "the_hole's_capture_is": {"not inverted": "HSE06, DD-r²SCAN, HISS and r²SCAN"}, "range_of_λ_among_the_hybrids_as_percent_of_its_mean": 23}, "atoms_in_HSE06": {"orbital_that_takes_the_carrier": "By Löwdin's projections at x = 0.5 and one k-point, which can make like atoms differ, it has 33% on Sn1 (mostly p), 9% on O1 (mostly p), 7% on As3 (mostly p), 6% on As2 (mostly p) and 6% on As1 (mostly p), and 10% on the half of the atoms that is furthest from the defect.", "bonds_and_near_distances_that_change_most_Å_from_+2_to_+1": ["Ga3–O1 3.451 → 2.016", "O1–Sn1 2.133 → 2.984", "Ga3–As7 2.395 → 2.513", "Ga3–As6 2.395 → 2.511", "Ga2–As5 2.452 → 2.511", "Ga1–As4 2.452 → 2.511"], "columns": "atom | place at x = 0, in Å from the defect's middle | move to x = 1, in Å | moments at x = 0 and 1, in μB | Bader charges likewise", "nearest_atoms": ["O1 | 0.76 -0.53 -0.53 | 0.02 -0.61 -0.61 | 0.00 0.07 | -1.30 -1.32", "Sn1 | -0.76 0.53 0.53 | -0.20 0.05 0.05 | 0.00 0.38 | 1.16 0.74", "Ga1 | 1.77 -1.97 0.51 | -0.03 -0.15 -0.18 | 0.00 0.01 | 1.05 1.06", "Ga2 | 1.77 0.51 -1.97 | -0.03 -0.18 -0.15 | 0.00 0.01 | 1.04 1.05", "As1 | 0.55 2.11 2.12 | -0.09 0.01 0.01 | 0.00 0.08 | -0.77 -0.78", "As2 | -2.39 -0.88 2.03 | -0.11 0.04 0.10 | 0.00 0.08 | -0.76 -0.78", "As3 | -2.40 2.03 -0.88 | -0.11 0.10 0.04 | 0.00 0.08 | -0.76 -0.79", "Ga3 | -1.28 -2.50 -2.50 | 0.57 0.39 0.39 | 0.00 0.01 | 0.78 1.05", "As4 | 3.26 -0.76 2.03 | -0.10 -0.04 -0.10 | 0.00 0.00 | -0.81 -0.81", "As5 | 3.26 2.03 -0.76 | -0.10 -0.10 -0.04 | 0.00 0.00 | -0.81 -0.81", "As6 | -2.45 -3.68 -0.78 | 0.15 0.15 -0.02 | 0.00 0.00 | -0.81 -0.81", "As7 | -2.45 -0.78 -3.68 | 0.15 -0.02 0.14 | 0.00 0.00 | -0.81 -0.81"]}, "curves_in_HSE06": {"columns": "x | Q in u½Å | the cell's energy in eV above its own minimum, of O_As–Sn_Ga(+2) | of O_As–Sn_Ga(+1). Brackets mark a point that the curve leaves out, as one charge's electrons are changing their state there or before it, and a dash one that wasn't obtained.", "points": ["-0.61 | -6.15 | 2.658 | 3.406", "-0.49 | -4.92 | 1.453 | 2.214", "-0.35 | -3.56 | 0.644 | 1.386", "-0.23 | -2.37 | 0.244 | 0.938", "0.00 | 0.00 | 0.000 | 0.520", "0.12 | 1.26 | 0.044 | 0.431", "0.25 | 2.53 | 0.148 | 0.382", "0.38 | 3.79 | 0.277 | 0.346", "0.50 | 5.05 | 0.403 | 0.304", "0.62 | 6.32 | 0.503 | 0.242", "0.75 | 7.58 | 0.561 | 0.154", "0.88 | 8.84 | 0.582 | 0.056", "1.00 | 10.11 | 0.610 | 0.000", "1.22 | 12.33 | (1.172) | 0.492", "1.34 | 13.54 | (2.372) | 1.686", "1.39 | 14.08 | (3.338) | 2.656"]}, "host_crystal": {"primitive_cell_Å": ["2.8340 -2.8341 0.0000", "-2.8340 0.0000 -2.8340", "2.8340 2.8341 0.0000"], "supercell_matrix": [[3, 6, 3], [3, 0, 3], [3, 0, -3]], "nearest_image_Å": 17, "means_over_directions_in_r²SCAN": {"optical_permittivity": 11.67, "static_permittivity": 13.6, "mean_longitudinal_optical_phonon_meV": 36}, "masses_of_one_band_and_valley_in_HSE06": {"electron": {"density_of_states": 0.061, "harmonic_mean": 0.061}, "hole": {"density_of_states": 0.58, "harmonic_mean": 0.13}}}, "notes_on_the_results": {"notes_with_values_in_HSE06_unless_they_name_another_method": ["At the other charge's structure O_As–Sn_Ga(+2) has a lower electronic state than the one whose values are given: by 0.07 eV in DD-r²SCAN (net spin 0 μB).", "O_As–Sn_Ga(+1) is never the lowest charge (a negative U), by at least 0.05 eV: +2 and 0 are equal at 0.22 eV from the valence band's edge.", "In the search for starts this pair at +2 lay above its separated parts at every Fermi level, so there it isn't bound, and would last only while they can't move.", "In HSE06, DD-r²SCAN, HISS and r²SCAN an atom moves by over 0.6 Å, so one straight vibration describes the change only roughly.", "In DD-r²SCAN the bound on the electron's barrier holds only on this straight line. Two parabolas with the mean relaxation energy would cross at under half that height, so a bent path may be far lower.", "In HISS the level stops moving along the line before it reaches the conduction band. An excited state, which an extended curve may follow, or other motions could still take it there, so this doesn't show that electrons are captured slowly.", "In HISS the carrier moves to other atoms on the way to the conduction band, and the curves follow it. Its first orbital might still reach the band.", "In this host bonds that should be equal can come out slightly unequal. "]}, "run_times": ["HSE06 relaxation and search for lower electronic states in our DFT code, 3 runs (216 atoms): 57 to 74 s each on one H100.", "HSE06 in our DFT code: both charges' relaxations, the points of both curves, and the searches for lower electronic states (216 atoms): 659 s on one H100.", "HSE06 relaxation of the perfect supercell, and band edges in the primitive cell, in our DFT code (216 atoms): 16 s on one H100.", "HSE06 electron–phonon couplings with the band edges in our DFT code (216 atoms): 550 s on one H100.", "DD-r²SCAN in our DFT code: both charges' relaxations, the points of both curves, and the searches for lower electronic states (216 atoms): 692 s on one H100.", "DD-r²SCAN relaxation of the perfect supercell, and band edges in the primitive cell, in our DFT code (216 atoms): 33 s on one H100.", "HISS in our DFT code: both charges' relaxations, the points of both curves, and the searches for lower electronic states (216 atoms): 744 s on one H100.", "HISS relaxation of the perfect supercell, and band edges in the primitive cell, in our DFT code (216 atoms): 32 s on one H100.", "r²SCAN in our DFT code: both charges' relaxations, the points of both curves, and the searches for lower electronic states (216 atoms): 4,726 s on 32 vCPUs (AMD EPYC 9755).", "r²SCAN relaxation of the perfect supercell, and band edges in the primitive cell, in our DFT code (216 atoms): 182 s on 32 vCPUs (Intel Xeon)."]}